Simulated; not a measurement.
{"formula": "Zr2Cu3AuAl2", "space_group": "P3m1", "property": "relaxed structure and formation energy", "method": {"name": "r²SCAN", "program": "our DFT code", "known_error": "On alloys and other crystals with few anions or none in our tests, it missed measured formation enthalpies by 0.05 eV per atom and volumes by 1.5% on average. Its competing phases and elements may have used any of our builds. Put on one zero, their energies agreed within 0.13 meV per atom in nine of ten, but about one magnetic run in fifty ended in another state."}, "notes": ["A learned potential took the relaxation's first steps, and DFT finished it. No distortion of lower symmetry was looked for, except any that an order of spins or orbitals brings, so the crystal may be unstable against one.", "The values with spin–orbit coupling rest on a further run, with no atom moved. All the others leave it out. In our tests on six compounds, our DFT code and VASP differed by 0.01 eV per atom on average in the coupling's effect on the formation energy.", "The hull is built from a list of measured and predicted phases of these elements, in the same method. Most of those were relaxed by a learned potential and then loosely by DFT, which in a few left the potential's cell as it was.", "In our tests the cohesive energies of 22 transition metals missed by 0.4 eV per atom on average, and a compound carries its elements' errors in proportion.", "The states at the Fermi level are averaged over about 0.1 eV.", "A label such as Zr1 counts that element's sites, in the structure's order.", "The formation energy is relative to ω-Zr (lower in r²SCAN than its usual form), fcc Cu, fcc Au and fcc Al.", "Our list of phases has no other structure of this formula, so none was compared."], "values": {"formation_energy_eV_per_atom": -0.45, "energy_above_hull_meV_per_atom": 33, "cohesive_energy_eV_per_atom": 4.66, "band_gap_eV": 0.0, "states_at_fermi_level_per_eV_per_atom": 0.38, "unenhanced_sommerfeld_coefficient_mJ_per_K2_per_mol_of_atoms": 0.91, "density_g_per_cm3": 8.05, "volume_Å3_per_atom": 16.09, "magnetic_order": "none", "formation_energy_with_spin_orbit_eV_per_atom": -0.464, "band_gap_with_spin_orbit_eV": 0.0, "states_at_fermi_level_with_spin_orbit_per_eV_per_atom": 0.39, "dimensions_of_bonding": 3, "is_polar": true, "nearest_neighbours_Å": {"Cu–Al": 2.52, "Au–Al": 2.63, "Zr–Cu": 2.66}, "neighbours": {"Zr1": "5 Cu (1 at 2.71, 3 at 2.78 and 1 at 2.89 Å), 3 Au at 2.83 Å and 6 Al (3 at 3.18 and 3 at 3.39 Å)", "Zr2": "7 Cu (1 at 2.66, 3 at 2.76 and 3 at 2.81 Å), 1 Au at 2.84 Å and 6 Al (3 at 3.11 and 3 at 3.12 Å)", "Cu1": "3 Al at 2.55 Å, 4 Cu (1 at 2.59 and 3 at 2.84 Å) and 4 Zr (1 at 2.71 and 3 at 2.76 Å)", "Cu2": "3 Al at 2.52 Å, 1 Cu at 2.59 Å, 4 Zr (3 at 2.81 and 1 at 2.89 Å) and 3 Au at 2.88 Å", "Cu3": "3 Al at 2.57 Å, 4 Zr (1 at 2.66 and 3 at 2.78 Å), 1 Au at 2.69 Å and 3 Cu at 2.84 Å", "Au": "3 Al at 2.63 Å, 4 Cu (1 at 2.69 and 3 at 2.88 Å) and 4 Zr (3 at 2.83 and 1 at 2.84 Å)", "Al1": "6 Cu (3 at 2.55 and 3 at 2.57 Å) and 6 Zr (3 at 3.12 and 3 at 3.18 Å)", "Al2": "3 Cu at 2.52 Å, 3 Au at 2.63 Å and 6 Zr (3 at 3.11 and 3 at 3.39 Å)"}, "shortest_distances_of_other_pairs_Å": {"Al–Al": 3.83}, "lowest_mixture_of_other_formulas": [{"formula": "Zr6Cu16Al7", "space_group": "Fm-3m", "share_of_atoms": 0.68, "formation_energy_eV_per_atom": -0.39, "structure_is_from": "the Materials Project"}, {"formula": "ZrAuAl", "space_group": "Pnma", "share_of_atoms": 0.258, "formation_energy_eV_per_atom": -0.689, "structure_is_from": "Alexandria"}, {"formula": "Zr7Au10", "space_group": "Cmce", "share_of_atoms": 0.033, "formation_energy_eV_per_atom": -0.652, "structure_is_by_analogy": true}, {"formula": "ZrAu2", "space_group": "I4/mmm", "share_of_atoms": 0.029, "formation_energy_eV_per_atom": -0.637, "structure_is_from": "the Materials Project"}], "energy_above_that_mixture_meV_per_atom": 33}, "structure": {"cell": {"a": 4.262, "c": 8.183}, "sites": [["Zr", "1a", 0, 0, 0], ["Zr", "1b", "1/3", "2/3", 0.4822], ["Cu", "1a", 0, 0, 0.3307], ["Cu", "1a", 0, 0, 0.6468], ["Cu", "1b", "1/3", "2/3", 0.1572], ["Au", "1b", "1/3", "2/3", 0.8291], ["Al", "1c", "2/3", "1/3", 0.2468], ["Al", "1c", "2/3", "1/3", 0.7149]], "relaxed_in": "r²SCAN", "before_relaxation": {"source": "a calculated one from the Open Quantum Materials Database", "space_group": "P3m1", "cell": {"a": 4.289, "c": 8.23}, "sites": [["Zr", "1a", 0, 0, 0], ["Zr", "1b", "1/3", "2/3", 0.4822], ["Cu", "1a", 0, 0, 0.3314], ["Cu", "1a", 0, 0, 0.645], ["Cu", "1b", "1/3", "2/3", 0.1567], ["Au", "1b", "1/3", "2/3", 0.8293], ["Al", "1c", "2/3", "1/3", 0.2446], ["Al", "1c", "2/3", "1/3", 0.7182]]}}, "notes_on_the_results": {"notes": ["No lower state came from starting with parallel or opposed spins."]}, "run_times": {"relaxation_and_ground_state": ["The learned potential PET-MAD, first guess at the structure, which DFT may not use (8 atoms): 15 s on 4 vCPUs (AMD EPYC).", "Our DFT code, r²SCAN single point, 8 runs (8 atoms): from 11 s (320 k-points, light settings) to 21 s (882 k-points) on 4 vCPUs (AMD EPYC), summing to 2.2 min.", "Our DFT code, r²SCAN single point, 4 runs (16 atoms, spin-polarised, light settings): from 14 s (192 k-points) to 27 s (160 k-points) on 16 vCPUs (AMD EPYC), summing to 83 s.", "Our DFT code, r²SCAN relaxation (8 atoms, 375 k-points, 6 steps): 11 s on 16 vCPUs (AMD EPYC).", "Our DFT code, r²SCAN single point with band energies (8 atoms, 405 k-points, bands at 212 k-points): 13 s on 16 vCPUs (AMD EPYC).", "Our DFT code, r²SCAN single point with density of states (8 atoms, 196 k-points, 1,568-point k-mesh for the density of states): 24 s on 4 vCPUs (AMD EPYC).", "Our DFT code, r²SCAN+SOC single point with density of states (8 atoms, 196 k-points, 1,568-point k-mesh for the density of states): 24 s on 16 vCPUs (AMD EPYC).", "Together these used 46 vCPU-minutes."]}}